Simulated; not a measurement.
{"formula": "LiInBr4", "space_group": "P-42c", "property": "relaxed structure and formation energy", "method": {"name": "r²SCAN+rVV10", "program": "dft"}, "notes": ["A learned potential took the relaxation's first steps, and DFT finished it. No distortion of lower symmetry was looked for, except any that an order of spins or orbitals brings, so the crystal may be unstable against one.", "The hull is built from a list of measured and predicted phases of these elements, in the same method. Most of those were relaxed by a learned potential and then loosely by DFT, which in a few left the potential's cell as it was.", "The formation energy is relative to bcc Li, fcc In and solid Br₂.", "The gap of a halide in r²SCAN+rVV10 is typically 25 to 35% too narrow, by our tests."], "structure": {"cell": {"a": 5.735, "c": 11.373}, "sites": [["Li", "2e", 0, 0, 0], ["In", "2b", 0.5, 0, 0.25], ["Br", "8n", 0.2622, 0.252, 0.6224]], "relaxed_in": "r²SCAN+rVV10", "before_relaxation": {"source": "a calculated one, made by putting other elements into a structure from the Materials Project or the Crystallography Open Database and relaxing it with the learned potential PET-OMat", "space_group": "P-42c", "cell": {"a": 6.201, "c": 11.421}, "sites": [["Li", "2e", 0, 0, 0], ["In", "2b", 0.5, 0, 0.25], ["Br", "8n", 0.2364, 0.2611, 0.6204]]}}, "values": {"formation_energy_eV_per_atom": -1.205, "energy_above_hull_meV_per_atom": 45, "cohesive_energy_eV_per_atom": 2.9, "band_gap_eV": 3.35, "gap_is_direct": true, "least_direct_gap_eV": 3.35, "density_g_per_cm3": 3.92, "volume_Å3_per_atom": 31.17, "magnetic_order": "none", "dimensions_of_bonding": 3, "is_polar": false, "nearest_neighbours_Å": {"Li–Br": 2.51, "In–Br": 2.53}, "neighbours": {"Li": "4 Br at 2.51 Å [LiBr₄ tetrahedron]", "In": "4 Br at 2.53 Å [InBr₄ tetrahedron]", "Br": "1 Li at 2.51 Å and 1 In at 2.53 Å"}, "lowest_mixture_of_other_formulas": [{"formula": "InBr3", "space_group": "C2/m", "share_of_atoms": 0.667, "formation_energy_eV_per_atom": -1.007, "structure_is_from": "the Materials Project"}, {"formula": "LiBr", "space_group": "Fm-3m", "share_of_atoms": 0.333, "formation_energy_eV_per_atom": -1.736, "structure_is_from": "the Materials Project"}], "energy_above_that_mixture_meV_per_atom": 45}, "notes_on_the_results": {"notes": ["Through its 4 Br, Li shares corners with 4 In. Through its 4 Br, In shares corners with 4 Li.", "Another structure of this formula, one built by analogy with a form of LiGaBr₄, in space group P2_1/c, lies 3 meV per atom below the crystal, which counts as a tie, and its volume is about 5% smaller.", "No moments survive from a start with parallel spins.", "The band gap is direct, at Γ."], "on_the_method": {"known_error": "On compounds with a large volume per atom in our tests, it missed measured formation enthalpies by 0.06 eV per atom and volumes by 1.7% on average. Its competing phases and elements may have used any of our builds. Put on one zero, their energies agreed within 0.13 meV per atom in nine of ten, but about one magnetic run in fifty ended in another state."}}, "run_times": {"relaxation_and_ground_state": ["r²SCAN+rVV10 single point, 2 runs (12 atoms): 19 s (100 k-points) and 22 s (36 k-points, spin-polarised) on 4 vCPUs (Intel Xeon).", "r²SCAN+rVV10 relaxation (12 atoms, 36 k-points, 6 steps): 27 s on 4 vCPUs (Intel Xeon).", "r²SCAN+rVV10 single point with band energies (12 atoms, 32 k-points, bands at 42 k-points): 10 s on 16 vCPUs (Intel Xeon).", "r²SCAN+rVV10 single point with band energies (12 atoms, 32 k-points, bands at 20 k-points): 20 s on 4 vCPUs (Intel Xeon).", "Together these used 8.5 vCPU-minutes."]}}